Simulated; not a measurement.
{"formula": "Ti5Si3C", "space_group": "P6_3/mcm", "property": "Bader charges", "method": {"name": "r²SCAN, with Bader's analysis of the density", "program": "our DFT code", "known_error": "In our tests on over 100 crystals, our DFT code's and VASP's mean charges of an element differed by 0.01 e in the median, and by about 0.3 e at most, in perchlorates, where our DFT code's match a calculation with all the electrons."}, "notes": ["Sites are numbered by element in the order of the structure's list, and are given only where an element's atoms differ by 0.05 e or more.", "A Bader charge is not an oxidation state: in a salt it's usually smaller, and in an alloy it also counts how the atoms share the space.", "Our own script averages the atoms' charges, and gives any maximum of the density on a bond between two like atoms of a non-metal or metalloid to those atoms.", "Electrons between the atoms, as in an electride, count as an atom's unless the density has a maximum there."], "values": {"mean_charges_e": {"Ti": 1.33, "Si": -1.63, "C": -1.77}, "charges_of_unlike_sites_e": {"Ti1": 1.13, "Ti2": 1.47}, "mean_basin_volumes_Å3": {"Ti": 9.9, "Si": 20.9, "C": 11.8}}, "structure": {"cell": {"a": 7.448, "c": 5.16}, "sites": [["Ti", "4d", "1/3", "2/3", 0], ["Ti", "6g", 0.2312, 0, 0.25], ["Si", "6g", 0.5932, 0, 0.25], ["C", "2b", 0, 0, 0]], "relaxed_in": "r²SCAN", "starting_structure": "a calculated one from the Materials Project"}, "ground_state": {"method": "r²SCAN", "program": "our DFT code", "energy_above_hull_meV_per_atom": 0, "magnetic_order": "none"}, "run_times": {"this_property": ["Our DFT code, r²SCAN single point with Bader charges (18 atoms, 490 k-points): 27 s on 4 vCPUs (AMD EPYC)."]}}